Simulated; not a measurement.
{"formula": "TiRhIrGa", "space_group": "F-43m", "property": "optical response and colour of a metal", "method": {"name": "r²SCAN", "program": "dft", "known_error": "In our tests on 21 metals, its reflectance near 633 nm missed the measured one by 4 percentage points in the median, but by 19 to 28 in copper, TiN and AuAl₂, and in an earlier test by 38 in VN."}, "notes": ["The spectrum is that of independent particles, without local fields or spin–orbit coupling. The free electrons' damping isn't calculated, but taken as 0.1 eV. The transitions between bands are smeared by 0.1 eV, and their lifetimes, which would smooth peaks and dips, are left out.", "A reflectance is a flat surface's at normal incidence, and the colour is that of its mirror reflection in daylight. They and ε are means over polarisations. The film is free-standing and has that mean ε, and the sunlight is AM1.5G. The sphere is far smaller than the wavelength, and a value for a range is a mean over photon energy. The dip is the lowest clear local minimum from 390 to 750 nm, and its place is only rough.", "These are the figures of the magnetic order that is given, and can change much with that order. The plasma energy and colour can be far off if the moments are false.", "The lowest plasmon is taken as the first energy at which ε₁ rises through zero with an ε₂ under 2, or under 5 if that zero is sharp. The strongest peak of energy loss can lie far higher. Over 8 eV ε₁ often grazes zero, so the plasmon can be many eV wide, and another zero could have counted. Its energy hasn't been tested against measurement.", "The remaining notes are on the crystal's structure and ground state.", "The magnetic orders were compared without spin–orbit coupling, which is strong on Rh, and can change which is lowest.", "r²SCAN can give a metal moments that are too large, or that the real one lacks, and can choose the wrong order."], "values": {"unscreened_plasma_energy_of_free_electrons_eV": 3.02, "lowest_plasmon_eV": 15.46, "interband_onset_eV": null, "reflectance_percent": {"450 nm": 43, "550 nm": 49, "633 nm": 50, "650 nm": 50}, "permittivity_at_633_nm": {"ε1": 15, "ε2": 22}, "dip_in_reflectance": {"wavelength_nm": 460, "reflectance_percent": 42}, "interband_ε2": {"0.5 eV": 42, "0.75 eV": 32, "1 eV": 22, "1.25 eV": 13, "1.5 eV": 12, "2 eV": 22, "3 eV": 19, "5 eV": 11}, "colour_CIELAB": {"L*": 75, "a*": 0, "b*": 5, "C*": 5}, "sunlight_absorbed_by_an_opaque_piece_percent": 51, "daylight_through_a_10_nm_film_percent": 21, "absorption_of_a_small_sphere_in_water_um2_per_um3": {"400 to 700 nm": 7.7, "700 to 1350 nm": 4.3}, "mean_interband_ε2_from_800_to_2500_nm": 23}, "structure": {"cell": {"a": 6.109}, "sites": [["Ti", "4a", 0, 0, 0], ["Rh", "4c", 0.25, 0.25, 0.25], ["Ir", "4d", 0.75, 0.75, 0.75], ["Ga", "4b", 0.5, 0.5, 0.5]], "relaxed_in": "r²SCAN", "starting_structure": "a calculated one from the Alexandria database"}, "ground_state": {"method": "r²SCAN", "program": "dft", "energy_above_hull_meV_per_atom": 57, "magnetic_order": "ferromagnetic"}, "notes_on_the_results": {"notes": ["The mean ε₁ first rises through zero at 0.50 eV, but with an ε₂ of 49 that is too damped to count as a plasmon. The lowest zero that is sharp, or has little loss, is the plasmon at 15.46 eV.", "Up to 8 eV, the mean ε₂ of the transitions between bands has local peaks of 22 at 2.0 eV and 32 at 3.5 eV. It is already over 1 at 0.3 eV, the lowest energy that is looked at, so no onset is given. A clear window, in which it stays under 1 just above the plasmon, is looked for only where the plasmon lies under 5 eV.", "Between 0.5 and 5 eV, a small sphere of it in water absorbs with its most prominent peak at 2.56 eV, where its cross-section for each volume is 11 μm² per μm³ and ε is 9.3 + 15i. By 5 eV that cross-section has risen further, to 46. The sphere's plasmon needs ε₁ near −3.5 and a small ε₂.", "The remaining notes are on the crystal's structure and ground state.", "The crystal lies 57 meV per atom above another structure of this formula, one from OQMD in space group I-4m2."]}, "run_times": {"this_property": ["r²SCAN single point with independent-particle optics (4 atoms, 16×16×16 k-mesh, 65 bands, k·p interpolation between the k-points, spin-polarised): 88 s on 4 vCPUs (AMD EPYC)."]}}